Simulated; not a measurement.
{"material": "amorphous SiO₂/largely crystalline HfO₂ with an oxide layer of 75% Ba and 25% La", "family": "dipole layers between amorphous silica and largely crystalline hafnia", "design": {"dopant": "Ba", "codopant": "La", "share": 25}, "added_cations_1e14_per_cm2": {"Ba": 5.44, "La": 1.81}, "method": "Learned potentials made this structure. NEP89 quenched the two films, and PET-MAD relaxed them, and then, with every mass set to 25 u, melted the middle of the stack at 5000 K, held it at 3200 K for 4.5 ps, cooled it to 1400 K in 9 ps and then to 100 K, and relaxed it. r²SCAN at 500 eV (PAW, Γ point, dipole correction) then relaxed it for up to 12 steps, towards 0.12 eV/Å. Atoms tagged 0 stayed where the potentials put them, and those tagged 2 moved as one body. The undoped stacks' and crystalline oxides' values were calculated beforehand in the DFT code, with the same PAW files. A threshold shift is the vacuum step of a blank, which is the same stack with a layer of HfO₂, less this stack's.", "check_against_measurements": "This method missed its check: for six elements, differences between mean shifts were 0.32 V off, where 0.25 was allowed and predicting no change gives 0.44. That supports a large change's direction, and not its size. The other quantities are unchecked. No measured shift was compared for Ba.", "limits": "There is no silicon channel, gate metal or fixed charge, and the layer was put at the interface by hand. The potentials have no explicit long-range electrostatics. PET-MAD's energies favour large dipoles more than r²SCAN's do, so it probably exaggerates differences between layers. The slab's free faces can set its gap. The melt's height is fixed by an assumed volume for each oxide, which the added thickness mostly repeats.", "note": "This is one small glass. Its step scatters from glass to glass by 0.6 to 1.2 V, depending on the layer, so only the mean of many is a prediction. A state's shares are as the DFT code divides it among the atoms, and another division would give other shares.", "zero_of_the_shifts": "The blank only adds HfO₂ to HfO₂, which should shift nothing, yet its vacuum step lies 0.26 ± 0.05 V from that of the stack with no layer, for an unknown cause. So the zero of these shifts is unsure by about that much, and those from the blank were mostly more negative than the measured ones.", "threshold_shift_of_all_cells_V": {"mean": -1.266, "standard_error": 0.076, "cells": 128, "mean_from_the_stack_with_no_layer": -1.001}, "r2SCAN": {"vacuum_step_hafnia_less_silica_eV": -0.895, "slab_gap_eV": 3.982, "highest_filled_state_shares": {"O": 0.95, "Si": 0.03, "Hf": 0.01, "Ba": 0.01, "La": 0.01}, "lowest_empty_state_shares": {"O": 0.39, "Si": 0.0, "Hf": 0.61, "Ba": 0.0, "La": 0.0}, "threshold_shift_V": -0.25, "largest_force_left_eV_per_angstrom": 0.059, "dopants": {"Ba": {"effective_coordination_number": 6.06, "oxygen_bond_angstrom": 2.702, "share_of_its_oxygens_on_Si": 0.5, "share_of_its_oxygens_on_Hf": 0.5}, "La": {"effective_coordination_number": 4.48, "oxygen_bond_angstrom": 2.4, "share_of_its_oxygens_on_Si": 0.6, "share_of_its_oxygens_on_Hf": 0.4}}, "Si_O_Si_bridges": 43, "oxygens_on_one_Si": 10, "O_O_bonds": 0}, "structure_from_the_learned_potentials": {"cell_angstrom": [10.5, 10.5, 30.0], "elements": "O O O O O O O O O Si O O Si Si O Si Si Si O O O O O O O Si O O O O O Si O O O O O O O O O O Si Si Si O Si O O O Si O O O Si Si O O Si Si Si O Si O Si Si O O Si O Si Si O Hf O O Hf Hf Hf O O Hf Hf O O O O Hf O O O O Hf Hf Hf Hf Hf O O O O Hf Hf O O O Hf O Hf O O O Hf Hf O O Hf O O Hf O Hf O O O Hf Hf O O O O O O Hf O O O O O O O O O O O Ba Ba O Ba Ba La O O O O Ba O O La O Ba", "tags": "01101110110101000101001000100111001000011100110111111101000100000100111121112212122111121122111111222112222212221121222222121221111122122212111111111111111111111", "positions_angstrom": [[2.528, 2.356, 8.028], [2.663, 7.628, 11.249], [1.173, 4.48, 11.513], [9.384, 2.866, 5.755], [0.606, 2.17, 12.879], [9.758, 5.599, 12.787], [0.736, 7.278, 14.285], [5.701, 1.542, 8.414], [5.036, 2.065, 11.133], [1.563, 7.893, 10.144], [9.777, 0.232, 6.025], [1.397, 4.758, 14.505], [1.121, 2.605, 8.802], [9.808, 1.686, 13.786], [4.651, 5.591, 5.486], [5.046, 5.304, 8.64], [5.757, 1.38, 6.801], [9.987, 9.892, 10.007], [10.267, 6.33, 7.841], [7.428, 2.357, 10.275], [6.161, 8.542, 8.143], [0.676, 4.146, 8.646], [7.548, 8.332, 13.072], [8.3, 8.687, 6.474], [2.06, 7.514, 8.626], [2.782, 2.344, 6.41], [3.54, 9.555, 12.892], [6.246, 7.569, 5.7], [6.214, 5.723, 7.608], [9.283, 8.909, 11.075], [1.041, 9.437, 10.073], [10.449, 5.505, 11.316], [2.756, 3.814, 5.722], [6.211, 10.37, 6.326], [7.029, 8.003, 10.514], [10.495, 1.789, 7.961], [9.468, 9.701, 8.48], [2.093, 6.323, 6.316], [4.251, 1.66, 6.188], [4.67, 9.016, 10.461], [1.428, 2.233, 10.344], [9.569, 0.873, 10.524], [6.706, 8.83, 6.646], [8.045, 3.649, 6.342], [3.942, 8.42, 11.861], [3.035, 2.957, 12.48], [3.29, 5.213, 6.304], [9.925, 0.152, 14.172], [0.414, 6.867, 10.613], [5.019, 6.585, 9.633], [4.648, 2.631, 12.662], [5.55, 4.027, 9.504], [8.518, 2.041, 12.708], [9.485, 5.543, 15.373], [1.117, 7.121, 7.355], [8.2, 1.34, 11.281], [1.428, 1.684, 5.761], [7.371, 4.934, 5.514], [9.78, 4.975, 8.607], [1.556, 2.916, 11.833], [6.162, 5.963, 6.003], [6.855, 2.518, 6.365], [9.676, 9.382, 6.909], [8.59, 4.231, 7.782], [10.389, 1.69, 6.329], [5.682, 8.1, 9.614], [3.717, 4.89, 7.834], [0.492, 8.458, 6.664], [7.78, 8.963, 11.647], [9.301, 5.059, 10.187], [5.868, 2.438, 9.797], [0.17, 5.777, 14.283], [3.509, 9.114, 24.514], [5.413, 6.619, 16.626], [7.23, 3.466, 17.054], [2.299, 2.933, 18.48], [1.76, 2.713, 24.084], [1.761, 7.962, 24.082], [1.695, 1.821, 20.233], [7.012, 6.673, 24.451], [3.559, 0.44, 20.659], [3.51, 5.298, 22.984], [5.261, 7.961, 24.083], [5.317, 4.091, 13.027], [10.211, 7.791, 19.89], [5.388, 5.731, 18.694], [6.943, 5.414, 20.848], [0.014, 0.048, 22.983], [0.031, 5.486, 20.916], [3.39, 3.037, 20.778], [0.008, 3.863, 24.508], [5.259, 9.428, 22.695], [3.477, 4.333, 19.241], [5.268, 1.684, 20.372], [5.448, 6.859, 20.411], [0.204, 9.495, 18.888], [6.939, 4.187, 18.841], [4.129, 7.529, 15.502], [0.011, 6.674, 24.45], [3.512, 1.423, 24.457], [1.761, 4.177, 22.692], [6.787, 9.452, 18.951], [3.471, 9.884, 18.737], [8.763, 9.432, 22.691], [1.763, 1.451, 22.502], [8.764, 6.703, 22.496], [8.76, 2.711, 24.077], [0.011, 9.115, 24.508], [8.836, 1.33, 20.381], [7.008, 3.862, 24.504], [5.257, 1.449, 22.496], [7.012, 1.422, 24.447], [8.801, 6.443, 20.347], [1.566, 6.754, 20.283], [5.26, 6.7, 22.499], [0.102, 9.038, 17.071], [5.259, 2.712, 24.078], [8.76, 4.18, 22.689], [8.766, 1.452, 22.495], [0.01, 5.297, 22.982], [1.763, 6.699, 22.499], [7.011, 0.046, 22.982], [0.06, 0.219, 20.879], [3.511, 3.864, 24.51], [6.763, 6.203, 15.312], [7.01, 5.297, 22.982], [3.511, 0.046, 22.988], [7.287, 2.669, 20.108], [4.871, 8.5, 19.464], [7.278, 7.88, 20.155], [3.556, 10.222, 16.833], [5.386, 0.474, 18.718], [1.763, 9.426, 22.69], [8.762, 7.964, 24.079], [6.894, 0.249, 20.86], [3.51, 6.672, 24.454], [0.011, 1.422, 24.454], [5.258, 4.178, 22.688], [3.558, 5.873, 20.779], [7.011, 9.113, 24.508], [5.108, 3.147, 18.891], [1.657, 0.437, 18.778], [4.973, 1.661, 13.904], [10.32, 2.558, 19.82], [7.269, 0.014, 11.525], [8.822, 8.172, 15.454], [0.141, 4.015, 17.369], [8.603, 5.336, 18.727], [6.84, 5.828, 11.973], [4.397, 2.218, 16.486], [3.493, 5.687, 14.138], [4.801, 7.257, 12.597], [8.695, 10.37, 18.913], [9.514, 2.7, 15.007], [2.098, 8.469, 19.363], [1.716, 9.538, 14.937], [4.378, 4.9, 16.186], [1.909, 5.586, 18.768], [7.65, 4.057, 14.97], [6.613, 8.43, 17.251], [5.488, 9.561, 14.43]]}, "structure_after_r2SCAN": {"cell_angstrom": [10.5, 10.5, 30.0], "elements": "O O O O O O O O O Si O O Si Si O Si Si Si O O O O O O O Si O O O O O Si O O O O O O O O O O Si Si Si O Si O O O Si O O O Si Si O O Si Si Si O Si O Si Si O O Si O Si Si O Hf O O Hf Hf Hf O O Hf Hf O O O O Hf O O O O Hf Hf Hf Hf Hf O O O O Hf Hf O O O Hf O Hf O O O Hf Hf O O Hf O O Hf O Hf O O O Hf Hf O O O O O O Hf O O O O O O O O O O O Ba Ba O Ba Ba La O O O O Ba O O La O Ba", "tags": "01101110110101000101001000100111001000011100110111111101000100000100111121112212122111121122111111222112222212221121222222121221111122122212111111111111111111111", "positions_angstrom": [[2.528, 2.356, 8.028], [2.622, 7.672, 11.27], [1.162, 4.451, 11.503], [9.384, 2.866, 5.755], [0.58, 2.101, 12.85], [9.661, 5.517, 12.694], [0.831, 7.079, 14.035], [5.701, 1.542, 8.414], [4.997, 2.049, 11.048], [1.538, 7.886, 10.136], [9.777, 0.232, 6.025], [1.242, 4.577, 14.42], [1.121, 2.605, 8.802], [9.718, 1.638, 13.67], [4.651, 5.591, 5.486], [5.046, 5.304, 8.64], [5.757, 1.38, 6.801], [9.979, 9.9, 10.001], [10.267, 6.33, 7.841], [7.428, 2.4, 10.193], [6.161, 8.542, 8.143], [0.676, 4.146, 8.646], [7.499, 8.408, 13.024], [8.3, 8.687, 6.474], [2.06, 7.514, 8.626], [2.782, 2.344, 6.41], [3.482, 9.766, 12.704], [6.246, 7.569, 5.7], [6.214, 5.723, 7.608], [9.257, 8.921, 11.057], [1.025, 9.433, 10.073], [10.422, 5.464, 11.27], [2.756, 3.814, 5.722], [6.211, 10.37, 6.326], [6.969, 8.082, 10.496], [10.495, 1.789, 7.961], [9.468, 9.701, 8.48], [2.093, 6.323, 6.316], [4.251, 1.66, 6.188], [4.567, 9.079, 10.306], [1.418, 2.21, 10.334], [9.568, 0.894, 10.482], [6.706, 8.83, 6.646], [8.045, 3.649, 6.342], [3.897, 8.573, 11.755], [3.007, 2.886, 12.475], [3.29, 5.213, 6.304], [9.727, 0.079, 13.911], [0.407, 6.834, 10.596], [4.997, 6.595, 9.62], [4.648, 2.672, 12.543], [5.542, 4.036, 9.49], [8.489, 2.146, 12.59], [9.359, 5.532, 15.199], [1.117, 7.121, 7.355], [8.188, 1.386, 11.19], [1.428, 1.684, 5.761], [7.371, 4.934, 5.514], [9.78, 4.975, 8.607], [1.531, 2.874, 11.826], [6.162, 5.963, 6.003], [6.855, 2.518, 6.365], [9.676, 9.382, 6.909], [8.59, 4.231, 7.782], [10.389, 1.69, 6.329], [5.631, 8.121, 9.588], [3.717, 4.89, 7.834], [0.492, 8.458, 6.664], [7.748, 9.031, 11.605], [9.277, 5.036, 10.159], [5.862, 2.458, 9.757], [0.082, 5.659, 14.155], [3.344, 9.163, 24.045], [5.273, 6.594, 16.258], [7.007, 3.392, 16.69], [2.171, 2.961, 18.057], [1.595, 2.762, 23.615], [1.596, 8.011, 23.612], [1.568, 1.871, 19.791], [6.847, 6.722, 23.981], [3.401, 0.491, 20.205], [3.344, 5.347, 22.514], [5.096, 8.01, 23.613], [5.234, 4.167, 12.819], [10.049, 7.816, 19.385], [5.25, 5.778, 18.275], [6.786, 5.46, 20.394], [-0.151, 0.098, 22.514], [-0.142, 5.528, 20.443], [3.226, 3.108, 20.345], [-0.157, 3.913, 24.038], [5.094, 9.478, 22.225], [3.32, 4.402, 18.792], [5.115, 1.73, 19.92], [5.295, 6.917, 19.966], [0.068, 9.553, 18.467], [6.779, 4.216, 18.439], [3.964, 7.553, 15.233], [-0.154, 6.723, 23.981], [3.347, 1.473, 23.987], [1.596, 4.227, 22.223], [6.632, 9.508, 18.524], [3.315, 9.912, 18.295], [8.598, 9.482, 22.221], [1.598, 1.5, 22.033], [8.599, 6.752, 22.027], [8.595, 2.76, 23.608], [-0.154, 9.165, 24.039], [8.685, 1.362, 19.923], [6.843, 3.911, 24.034], [5.092, 1.498, 22.027], [6.847, 1.472, 23.978], [8.642, 6.493, 19.878], [1.399, 6.793, 19.817], [5.095, 6.75, 22.029], [0.042, 9.075, 16.659], [5.094, 2.761, 23.608], [8.595, 4.23, 22.22], [8.601, 1.502, 22.025], [-0.155, 5.346, 22.513], [1.598, 6.749, 22.029], [6.846, 0.095, 22.512], [-0.108, 0.241, 20.418], [3.346, 3.914, 24.04], [6.578, 6.1, 14.916], [6.844, 5.347, 22.512], [3.346, 0.096, 22.518], [7.138, 2.705, 19.692], [4.721, 8.55, 19.021], [7.119, 7.933, 19.711], [3.42, 10.237, 16.39], [5.226, 0.529, 18.261], [1.598, 9.475, 22.221], [8.597, 8.013, 23.609], [6.733, 0.282, 20.393], [3.345, 6.722, 23.984], [-0.154, 1.472, 23.984], [5.093, 4.228, 22.218], [3.398, 5.923, 20.32], [6.846, 9.163, 24.038], [4.953, 3.207, 18.488], [1.524, 0.489, 18.329], [5.145, 1.765, 13.774], [10.171, 2.592, 19.408], [7.251, 0.076, 11.449], [8.705, 8.089, 15.288], [-0.022, 3.967, 17.046], [8.394, 5.418, 18.244], [6.773, 5.973, 12.006], [4.143, 2.282, 16.129], [3.22, 5.778, 13.893], [4.796, 7.468, 12.504], [8.541, 10.408, 18.448], [9.411, 2.589, 14.928], [1.945, 8.519, 18.949], [1.578, 9.512, 14.572], [4.124, 4.943, 15.921], [1.756, 5.64, 18.308], [7.498, 3.916, 14.634], [6.477, 8.452, 16.834], [5.415, 9.642, 14.342]]}, "run_times": ["melt and quench of 2 cells with the learned potential PET-MAD, 64 runs (161 atoms): 2,527 to 5,559 s each on 4 vCPUs (AMD EPYC, Intel Xeon).", "r²SCAN relaxation, 128 runs (161 atoms): 138 to 1,475 s each on 16 vCPUs (AMD EPYC, Intel Xeon).", "HSE06 single point, 4 runs (161 atoms): 414 to 770 s each on 16 vCPUs (AMD EPYC, Intel Xeon)."]}